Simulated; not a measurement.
{"formula": "FeIr2", "space_group": "C2/m", "property": "Mössbauer parameters", "of": {"nucleus": "193Ir"}, "method": {"name": "r²SCAN", "program": "dft", "known_error": "These runs use the DFT code's usual PAW data, as the ground state did."}, "notes": ["The hyperfine field rests on the calculated magnetic order, leaves out its orbital and dipolar parts, which can be as large, and isn't given as a value. It has hardly been tested at this nucleus, and may be several times off.", "Spin–orbit coupling is left out, which can move the gradients at and beside Ir. In our tests it moved some heavy elements' by next to nothing, and Bi's in Bi₂Se₃ by over half.", "The gradients are those of the magnetic state, whose order, uneven filling of the orbitals or slight distortion can give a site a gradient or an asymmetry that the structure's symmetry forbids.", "Where the asymmetry is near 1, the signs and Vzz's axis say little.", "The remaining notes are on the crystal's structure and ground state.", "r²SCAN puts the magnetic metals Cr, Fe and Co too low in energy beside many of their compounds, so one that has been made can seem unstable, most of all where that element is among its competing phases.", "r²SCAN can give a metal moments that are too large, or that the real one lacks, and can choose the wrong order."], "structure": {"cell": {"a": 8.562, "b": 3.795, "c": 5.35, "beta": 110.37}, "sites": [["Fe", "4i", 0.1642, 0, 0.082], ["Ir", "4i", 0.1698, 0, 0.5889], ["Ir", "4i", 0.4946, 0, 0.2444]], "relaxed_in": "r²SCAN", "starting_structure": "a calculated one from the Alexandria database"}, "values": {"sites": {"Ir1": {"isomer_shift_mm_per_s": 0.33, "quadrupole_splitting_mm_per_s": 0.6, "Vzz_1e21_V_per_m2": 3.8, "asymmetry": 0.33, "Vzz_axis": "at 46° to its shortest bond (to Fe)", "contact_hyperfine_field_T": null}, "Ir2": {"isomer_shift_mm_per_s": 0.43, "quadrupole_splitting_mm_per_s": -0.89, "Vzz_1e21_V_per_m2": -5.19, "asymmetry": 0.86, "Vzz_axis": "at 74° to its shortest bond (to Fe)", "contact_hyperfine_field_T": null}}, "mean_isomer_shift_mm_per_s": 0.38}, "ground_state": {"method": "r²SCAN", "program": "dft", "energy_above_hull_meV_per_atom": 65, "magnetic_order": "antiferromagnetic"}, "notes_on_the_results": {"notes": ["The parameters are for atoms at rest. Velocities are for the γ ray of 73 keV. The splitting has the sign of eQVzz, for the ground level's tabulated quadrupole moment Q of +751 mb (Stone, IAEA, INDC(NDS)-0833, 2021). A site's number counts its element's sites in the structure's order.", "At Ir1 the calculation gives a contact hyperfine field of size 18.7 T.", "At Ir2 the calculation gives a contact hyperfine field of size 27.1 T.", "By Löwdin's projections in the DFT code, Ir1's d orbitals hold 7.96 electrons, and dxy + dx²−y² − (dxz + dyz)/2 − dz² is −0.04, with z along the axis of Vzz; Ir2's d orbitals hold 7.98 electrons, and dxy + dx²−y² − (dxz + dyz)/2 − dz² is +0.03, with z along the axis of Vzz. These counts move charge from anions to cations, so they compare only between sites with like neighbours, and to about 0.03 electron. A positive imbalance makes Vzz more positive, but uneven p orbitals, which aren't counted, often outweigh it.", "The isomer shift is against Ir metal, from the density at the nucleus by a straight line that is fitted to the measured shifts of 7 sites. So few sites make the known error itself unsure, and five of them are complex ions, which we calculated in salts of our own choice.", "The remaining notes are on the crystal's structure and ground state.", "Another structure of this formula, one from Alexandria in space group C2/m too but with its atoms arranged differently, lies 15 meV per atom below the crystal."]}, "run_times": {"this_property": ["r²SCAN single point with electric field gradients (12 atoms, 1,152 k-points, spin-polarised): 2.4 min on 16 vCPUs (Intel Xeon).", "r²SCAN single point with electric field gradients on a coarser k-mesh as a check (12 atoms, 600 k-points, spin-polarised): 63 s on 16 vCPUs (Intel Xeon).", "r²SCAN single point (12 atoms, 600 k-points, spin-polarised): 69 s on 16 vCPUs (AMD EPYC).", "Together these used 74 vCPU-minutes."]}}